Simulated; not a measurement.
{"formula": "Ti5S8", "space_group": "Cm", "property": "plasma frequency and Fermi velocity", "method": {"name": "r²SCAN+rVV10", "program": "The DFT code and BoltzTraP2 26.3.1", "known_error": "In our tests on 28 metals, its plasma frequencies missed the measured ones by 13% in the median and were mostly too high, most of all in the magnets Fe and FeSn, at 1.7 and 2.6 times the measured."}, "notes": ["BoltzTraP2 interpolated the bands from 1756 irreducible k-points. The sums over the Fermi surface are at 300 K, without spin–orbit coupling. The plasma frequency is Drude's, unscreened. All electrons are taken to have one mean free path λ, which isn't calculated. Correlations that make electrons heavier are left out.", "These are the figures of the magnetic order that is given, and can change much with that order.", "The remaining notes are on the crystal's structure and ground state.", "Without a U, r²SCAN+rVV10 can turn an insulating sulfide or selenide with moments into a metal, as r²SCAN did GaV₄S₈ in our tests, though most such metals had no gap in HSE06 either."], "caution": "The crystal's structure or ground state is in some doubt; see the notes after the results.", "values": {"plasma_frequency_eV": 1.59, "rms_fermi_velocity_1e5_m_per_s": 2.0, "resistivity_times_mean_free_path_1e-16_ohm_m2": 43.2, "lowest_plasma_frequency_eV": 0.31, "highest_plasma_frequency_eV": 2.0, "resistivity_times_mean_free_path_along_best_axis_1e-16_ohm_m2": 29.5, "resistivity_times_mean_free_path_along_worst_axis_1e-16_ohm_m2": 647}, "structure": {"cell": {"a": 23.906, "b": 3.416, "c": 5.927, "beta": 103.83}, "sites": [["Ti", "2a", 0, 0, 0], ["Ti", "2a", 0.1201, 0, 0.4598], ["Ti", "2a", 0.2535, 0, 0.5898], ["Ti", "2a", 0.5038, 0, 0.5039], ["Ti", "2a", 0.7525, 0, 0.1034], ["S", "2a", 0.0654, 0, 0.7435], ["S", "2a", 0.1888, 0, 0.2016], ["S", "2a", 0.3107, 0, 0.9859], ["S", "2a", 0.4411, 0, 0.7774], ["S", "2a", 0.5653, 0, 0.2224], ["S", "2a", 0.6876, 0, 0.6989], ["S", "2a", 0.8136, 0, 0.4874], ["S", "2a", 0.943, 0, 0.2826]], "relaxed_in": "r²SCAN+rVV10", "starting_structure": "a calculated one from the Alexandria database"}, "ground_state": {"method": "r²SCAN+rVV10", "program": "dft", "energy_above_hull_meV_per_atom": 41, "magnetic_order": "antiferromagnetic"}, "notes_on_the_results": {"notes": ["The plasma frequency is 2.00 eV along c, 1.87 along b and 0.31 normal to the bc plane, with a root mean square of 1.59. On their own k-mesh, these sums have 0.44 states per eV and atom at the Fermi level.", "The resistivity times λ is 29.5 × 10⁻¹⁶ Ω m² along b, 29.5 along c and 647 normal to the bc plane, with a harmonic mean of 43.2.", "The remaining notes are on the crystal's structure and ground state.", "Another structure of this formula, one from the Materials Project in space group C2/m, lies 38 meV per atom below the crystal.", "Only some starts reach its moments, and DFT often gives such a metal moments that the real one lacks, so this one's may not be real."]}, "run_times": {"this_property": ["r²SCAN+rVV10 single point with band energies, 11 runs (26 atoms, 240 k-points, spin-polarised): from 3.3 min (bands at 95 k-points) to 7.0 min (bands at 439 k-points) on 16 vCPUs (AMD EPYC), summing to 62 min.", "BoltzTraP2, band interpolation and Boltzmann transport, 4 runs (26 atoms, 22 bands): from 3 s (95 irreducible k-points) to 21 s (1,756 irreducible k-points) on 4 vCPUs, summing to 33 s.", "Together these used 17 vCPU-hours."]}}